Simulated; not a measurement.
{"formula": "Na2GdTbO4", "space_group": "I-4m2", "property": "refractive index and optical absorption", "method": {"name": "r²SCAN by independent particles, moved to HSE06's gap, without excitons, local fields, phonons or spin–orbit coupling", "program": "our DFT code", "known_error": "We have no test on magnets or with 4f electrons held in the core, and in our tests on 54 other crystals with direct gaps over 1.2 eV, it missed the refractive index measured below the gap by 3% on average."}, "notes": ["In a magnet one shift for all transitions is crude, and those within an ion's own shell, which colour many such crystals, are missing. The 4f electrons of Tb are held in the core, so every transition from or to them is missing, and the real crystal can absorb light below these onsets. r²SCAN misplaces the f levels of Gd, so the transitions from or to them are unreliable.", "Spin–orbit coupling, which is left out, may lower the onsets.", "The remaining notes are on the crystal's structure and ground state.", "Tb is calculated as trivalent, with its 4f electrons held in the core, so their moment and levels are left out. Its PAW file is pslibrary's, regenerated with an added f projector that was set by agreement with VASP.", "Tb's filled 4f level can really lie above the anions' bands, and narrow the gap greatly.", "The gap in r²SCAN is usually too narrow, unless a real 4f level lies inside it.", "r²SCAN can choose the wrong magnetic order, or give one to a crystal that really has none."], "values": {"refractive_index_at_long_wavelengths": 1.85, "electronic_permittivity": 3.43, "refractive_index_at_589_nm": 1.88, "refractive_index_at_589_nm_by_polarisation": {"across c": 1.87, "along c": 1.91}, "birefringence_at_long_wavelengths": 0.033, "birefringence_at_589_nm": 0.034, "abbe_number": 39, "onset_of_direct_absorption_at_1_per_μm_eV": 5.6, "onset_above_band_gap_eV": 0.08, "onset_of_direct_absorption_at_10_per_μm_eV": 6.18, "direct_absorption_at_589_nm_per_μm": 0, "efficiency_of_an_ideal_solar_cell_0.5_μm_thick_by_direct_absorption_percent": 0.0}, "structure": {"cell": {"a": 4.631, "c": 10.413}, "sites": [["Na", "2a", 0, 0, 0], ["Na", "2c", 0, 0.5, 0.25], ["Gd", "2b", 0, 0, 0.5], ["Tb", "2d", 0, 0.5, 0.75], ["O", "4e", 0, 0, 0.2764], ["O", "4f", 0, 0.5, 0.5296]], "relaxed_in": "r²SCAN", "starting_structure": "a calculated one from the Open Quantum Materials Database"}, "ground_state": {"method": "r²SCAN", "program": "our DFT code", "energy_above_hull_meV_per_atom": 1, "magnetic_order_without_the_4f_moments_of_Tb": "antiferromagnetic"}, "notes_on_the_results": {"notes": ["Every transition is moved up by 0.98 eV, which makes the least direct gap 5.53 eV, as in HSE06. That is also its band gap, to within 0.02 eV.", "The transition across r²SCAN's least direct gap is allowed: its Kane energy 2|p|²/m is 2.26 eV, as a mean over polarisations (3.4 across c and 0.00 along c). That is summed over the 2 transitions within about 0.03 eV of the lowest. Another strong transition lies only 0.12 eV higher, and isn't counted.", "The polarisations' onsets lie close together: their spread, from where one reaches 1 per μm to where all do, is 0.08 eV.", "Up to 13 eV, the mean ε₂, smoothed by 0.1 eV, has peaks of 4.6 at 8.1 eV and 4.0 at 10.2 eV.", "The onsets share the error of HSE06's gap. In our tests on crystals other than halides to which it gave 4 to 6 eV, HSE06 missed 14 measured band gaps by 0.4 eV on average, nearly always too narrow, and 28 edges of absorption by as much, either way."]}, "run_times": {"this_property": ["Our DFT code, HSE06 single point with band energies (16 atoms, 3×3×3 k-mesh, bands at 7 k-points, spin-polarised): 2.8 min on 16 vCPUs (Intel Xeon).", "Our DFT code, r²SCAN single point with independent-particle optics (16 atoms, 216 k-points, 154 bands, k·p interpolation between the k-points, spin-polarised): 2.0 min on 16 vCPUs (Intel Xeon).", "Our DFT code, r²SCAN single point with independent-particle optics (16 atoms, 216 k-points, 1 k-point for the optics, 65 empty bands, spin-polarised): 54 s on 16 vCPUs (Intel Xeon).", "Together these used 91 vCPU-minutes."]}}